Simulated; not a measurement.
{"series": "A molecule breaks one of a surface atom's bonds (the etchant: X₂; the proton's relay: none; the surface: Si(100)-(2×1), with one X on each dimer atom; the site: 1; the bond: to *Ge (a back bond); the atom's end groups: X; the atom's bonds to the solid: 3; the atom's replaced neighbours: 3 Ge)", "what_changes": "the halogen X", "about": "These values are gathered from the members' own records, and the series may have further members that aren't given here. A pair of members is compared in the methods that have both. The methods disagree on it if two put it in opposite orders, each by more than any stated margin, and it's otherwise too close to tell if one is within that margin. Signs are counted likewise. A percentage is null where the mean size is within the margin. Agreement between methods doesn't show that they're right.", "quantities": [{"quantity": "the reaction energy, in eV", "methods_and_checks": ["Plane-wave PAW DFT on slabs in VASP 6.6.1, with no zero-point terms. A learned potential proposed the structures, r²SCAN+rVV10 converged them, and any other method is a single point on those. Where 17 saddles from the same search were set against experiments, mostly for small molecules on silicon and metals, r²SCAN+rVV10's energy from the gas was off by 0.38 eV on average (70% of their mean size), and too low in 16. Against seven measured activation energies of eliminations from silanes, halodisilanes and germanes in the gas, r²SCAN+rVV10 with zero-point terms was off by 0.18 eV on average (8%), and missed our mark on the changes between like reactions (0.28 eV off, or about 100% of their mean size). On those molecules ωB97M-V (7%) and CCSD(T) (5%) met our marks. The highest step of one atom's removal didn't predict the measured activation energies of eight whole etches of Si and SiO₂, and missed our mark. Three of those, all by halogens or their atoms, had a stage for which no path to a stable product was found, and the other five were off by 0.8 eV on average (about 80%). These checks, and any counts of repeated searches, are from calculations in our DFT code, another code. The quickest 26 of 28 steps that were searched afresh in both codes had the same sort of outcome, though in one a search found only a part of the path. Their r²SCAN+rVV10 barriers and other energies differed by a mean 0.018 eV (under 2%), and by at most 0.05 eV but for two reaction energies (0.13 and 0.28 eV), whose searches probably found different products. The other 2 weren't compared. RPBE has no dispersion term, so can put a state that dispersion binds, as it does a large adsorbed molecule, far too high. The methods' agreement is therefore also counted without it."], "members": [{"member": "F", "note": "Its own record lists a doubt. A search for the etchant's first reaction there has a record of its own.", "r²SCAN+rVV10": -6.6, "HSE06-D3(BJ)": -6.26, "rev-vdW-DF2": -6.22, "RPBE": -5.56}, {"member": "Cl", "note": "Its own record lists a doubt. A search for the etchant's first reaction there has a record of its own.", "r²SCAN+rVV10": -1.39, "HSE06-D3(BJ)": -1.25, "rev-vdW-DF2": -1.32, "RPBE": 0.07}], "agreement": {"margin": 0.03, "all methods but RPBE": {"on_each_member's_sign": {"agree": 2, "disagree": 0}, "on_each_pair's_order": {"agree": 1, "disagree": 0}}, "all methods": {"on_each_member's_sign": {"agree": 1, "disagree": 1}, "on_each_pair's_order": {"agree": 1, "disagree": 0}}, "HSE06-D3(BJ) against r²SCAN+rVV10": {"on_each_member's_sign": {"agree": 2, "disagree": 0}, "on_each_pair's_order": {"agree": 1, "disagree": 0}, "mean_difference": 0.24, "mean_absolute_difference_as_percent_of_the_mean_size": 6.0, "mean_absolute_difference_in_changes_between_members_as_percent_of_their_mean_size": 3.8}, "rev-vdW-DF2 against r²SCAN+rVV10": {"on_each_member's_sign": {"agree": 2, "disagree": 0}, "on_each_pair's_order": {"agree": 1, "disagree": 0}, "mean_difference": 0.225, "mean_absolute_difference_as_percent_of_the_mean_size": 5.6, "mean_absolute_difference_in_changes_between_members_as_percent_of_their_mean_size": 6.0}, "RPBE against r²SCAN+rVV10": {"on_each_member's_sign": {"agree": 1, "disagree": 1}, "on_each_pair's_order": {"agree": 1, "disagree": 0}, "mean_difference": 1.25, "mean_absolute_difference_as_percent_of_the_mean_size": 31.3, "mean_absolute_difference_in_changes_between_members_as_percent_of_their_mean_size": 8.1}}}]}